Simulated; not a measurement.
{"material": "amorphous SiO₂/largely crystalline HfO₂ with an oxide layer of Nb", "family": "dipole layers between amorphous silica and largely crystalline hafnia", "design": {"dopant": "Nb", "codopant": null, "share": 50}, "added_cations_1e14_per_cm2": {"Nb": 7.26}, "method": "Learned potentials made this structure. NEP89 quenched the two films, and PET-MAD relaxed them, and then, with every mass set to 25 u, melted the middle of the stack at 5000 K, held it at 3200 K for 4.5 ps, cooled it to 1400 K in 9 ps and then to 100 K, and relaxed it. r²SCAN at 500 eV (PAW, Γ point, dipole correction) then relaxed it for up to 12 steps, towards 0.12 eV/Å. Atoms tagged 0 stayed where the potentials put them, and those tagged 2 moved as one body. The undoped stacks' and crystalline oxides' values were calculated beforehand in the DFT code, with the same PAW files. A threshold shift is the vacuum step of a blank, which is the same stack with a layer of HfO₂, less this stack's.", "check_against_measurements": "This method missed its check: for six elements, differences between mean shifts were 0.32 V off, where 0.25 was allowed and predicting no change gives 0.44. That supports a large change's direction, and not its size. The other quantities are unchecked. No measured shift was compared for Nb.", "limits": "There is no silicon channel, gate metal or fixed charge, and the layer was put at the interface by hand. The potentials have no explicit long-range electrostatics. PET-MAD's energies favour large dipoles more than r²SCAN's do, so it probably exaggerates differences between layers. The slab's free faces can set its gap. The melt's height is fixed by an assumed volume for each oxide, which the added thickness mostly repeats.", "note": "This is one small glass. Its step scatters from glass to glass by 0.6 to 1.2 V, depending on the layer, so only the mean of many is a prediction. A state's shares are as the DFT code divides it among the atoms, and another division would give other shares.", "zero_of_the_shifts": "The blank only adds HfO₂ to HfO₂, which should shift nothing, yet its vacuum step lies 0.26 ± 0.05 V from that of the stack with no layer, for an unknown cause. So the zero of these shifts is unsure by about that much, and those from the blank were mostly more negative than the measured ones. This layer's mean shift is negative from the blank and positive from the stack with no layer, so the calculation doesn't show which way it moves a threshold.", "threshold_shift_of_all_cells_V": {"mean": -0.194, "standard_error": 0.054, "cells": 128, "mean_from_the_stack_with_no_layer": 0.071}, "r2SCAN": {"vacuum_step_hafnia_less_silica_eV": -1.445, "slab_gap_eV": 3.03, "highest_filled_state_shares": {"O": 0.94, "Si": 0.0, "Hf": 0.04, "Nb": 0.01}, "lowest_empty_state_shares": {"O": 0.33, "Si": 0.01, "Hf": 0.02, "Nb": 0.64}, "threshold_shift_V": 0.027, "largest_force_left_eV_per_angstrom": 0.064, "dopants": {"Nb": {"effective_coordination_number": 4.84, "oxygen_bond_angstrom": 1.939, "share_of_its_oxygens_on_Si": 0.42, "share_of_its_oxygens_on_Hf": 0.39}}, "Si_O_Si_bridges": 40, "oxygens_on_one_Si": 16, "O_O_bonds": 0}, "structure_from_the_learned_potentials": {"cell_angstrom": [10.5, 10.5, 30.0], "elements": "O O O O O O Si O O O O O Si Si O O Si O O Si O O Si Si O O O Si O Si Si O O O O O Si O O O Si O O Si Si Si O Si Si Si Si Si O O Si Si O O O O O Si O O Si O O O O O O O Hf O Hf Hf O Hf Hf Hf O Hf O O O O O O O Hf Hf O Hf Hf O O O O Hf O O O Hf O O O O Hf O O O O O Hf O O O Hf Hf Hf O Hf O O O Hf Hf O O O O O O O O O O Hf Hf O O O Hf O Nb O Nb O Nb O O O O O Nb O Nb O O O O Nb O O Nb O O O O O Nb O", "tags": "1101110100001111010000111111010101100110101000101111100111111001100000012111212122221221212121112122112121121112211121111222212211221222212111221111111111111111111111111111", "positions_angstrom": [[6.161, 8.109, 10.599], [5.676, 4.491, 15.078], [5.738, 10.232, 6.391], [9.077, 6.342, 14.488], [7.425, 4.754, 13.269], [6.066, 0.498, 10.209], [6.43, 6.566, 7.62], [0.302, 7.754, 12.308], [1.25, 0.537, 7.504], [0.655, 1.933, 5.384], [3.642, 8.702, 6.829], [6.142, 5.999, 9.141], [1.89, 4.725, 14.163], [5.2, 6.915, 10.076], [10.016, 1.356, 9.171], [2.503, 8.372, 13.472], [0.728, 7.141, 8.02], [2.451, 4.864, 12.619], [9.621, 7.134, 5.474], [8.644, 1.46, 8.359], [10.139, 5.967, 7.778], [3.02, 0.403, 5.711], [9.182, 5.864, 16.021], [6.463, 2.121, 10.227], [3.512, 0.162, 10.849], [4.718, 3.788, 12.699], [8.98, 8.597, 10.587], [7.703, 6.288, 13.662], [0.461, 9.756, 5.279], [1.038, 7.705, 13.772], [0.999, 1.764, 8.541], [4.539, 5.967, 11.183], [2.16, 6.698, 7.368], [0.746, 7.421, 9.642], [1.892, 1.736, 9.869], [4.944, 6.432, 6.905], [1.363, 0.512, 5.888], [7.6, 2.444, 9.133], [4.28, 6.212, 13.719], [7.773, 0.113, 8.132], [4.516, 0.836, 9.756], [8.379, 9.39, 5.962], [5.805, 1.301, 13.292], [7.14, 9.61, 7.019], [4.124, 10.233, 6.769], [3.674, 7.267, 7.54], [4.027, 8.145, 15.619], [10.28, 2.947, 6.369], [0.111, 8.382, 10.807], [6.267, 10.264, 13.426], [1.928, 0.522, 11.009], [3.999, 5.226, 12.472], [7.776, 7.15, 12.341], [0.056, 8.493, 7.425], [9.87, 8.713, 5.972], [3.534, 9.204, 14.41], [7.004, 2.78, 11.598], [0.936, 9.788, 10.683], [1.127, 3.302, 14.081], [7.261, 9.74, 12.275], [4.876, 2.471, 9.829], [9.252, 5.818, 6.422], [8.962, 2.128, 6.907], [0.395, 8.551, 14.985], [7.558, 8.431, 11.384], [9.746, 4.379, 5.778], [3.961, 7.389, 9.135], [6.796, 8.162, 7.683], [7.65, 5.815, 6.827], [4.055, 0.388, 8.262], [0.745, 3.134, 7.684], [1.569, 1.041, 12.493], [5.195, 6.659, 23.191], [7.826, 5.206, 16.63], [5.46, 0.324, 19.279], [8.567, 5.61, 19.393], [5.194, 2.775, 24.664], [6.985, 8.257, 20.643], [3.444, 4.071, 24.294], [0.263, 8.621, 16.978], [1.695, 2.776, 24.667], [6.946, 9.322, 24.292], [10.445, 0.292, 22.906], [6.944, 2.822, 22.71], [8.76, 9.407, 20.937], [5.197, 8.027, 24.662], [5.194, 10.468, 24.716], [1.562, 7.368, 17.654], [3.443, 2.82, 22.71], [1.868, 5.989, 19.086], [3.445, 9.322, 24.292], [8.562, 4.225, 20.869], [6.942, 4.071, 24.294], [10.425, 2.996, 20.591], [5.289, 9.461, 20.843], [6.968, 2.5, 15.22], [3.445, 0.294, 22.902], [1.533, 10.273, 17.406], [8.693, 6.658, 23.192], [10.448, 8.072, 22.706], [10.33, 9.375, 18.989], [7.11, 1.609, 19.213], [10.445, 9.319, 24.293], [0.053, 1.61, 18.93], [3.446, 5.544, 22.905], [8.63, 6.901, 21.077], [5.08, 1.682, 20.856], [1.694, 6.658, 23.19], [10.39, 6.477, 19.445], [1.406, 4.394, 17.788], [1.67, 1.709, 21.033], [8.695, 8.026, 24.663], [8.694, 10.468, 24.721], [6.864, 3.053, 20.571], [5.975, 0.48, 17.156], [3.659, 7.07, 19.162], [10.446, 2.819, 22.712], [8.757, 0.237, 19.41], [10.454, 8.148, 20.632], [3.292, 3.112, 20.548], [7.056, 9.592, 19.104], [5.196, 1.408, 23.192], [3.446, 8.071, 22.708], [1.694, 5.217, 24.717], [5.194, 5.218, 24.719], [5.226, 5.722, 19.352], [1.695, 1.408, 23.194], [8.696, 2.777, 24.667], [9.439, 7.064, 17.03], [5.135, 4.216, 20.774], [8.691, 5.217, 24.72], [6.943, 5.544, 22.905], [1.8, 7.014, 21.01], [6.948, 8.072, 22.707], [1.694, 8.026, 24.661], [6.947, 0.296, 22.904], [1.696, 10.467, 24.72], [3.508, 8.444, 20.618], [10.444, 4.072, 24.296], [1.679, 9.499, 20.614], [5.253, 6.931, 21.085], [5.224, 5.752, 17.161], [8.697, 1.409, 23.195], [10.442, 5.544, 22.906], [6.506, 3.835, 16.644], [10.117, 4.512, 16.017], [1.746, 0.309, 19.105], [4.915, 9.403, 13.576], [6.325, 3.158, 13.358], [9.73, 3.968, 18.772], [2.928, 4.481, 15.475], [1.57, 4.254, 20.543], [2.888, 2.024, 18.783], [1.533, 2.286, 16.462], [10.298, 3.078, 17.212], [3.532, 4.512, 18.864], [1.365, 1.404, 14.371], [8.834, 10.323, 17.211], [4.833, 3.004, 17.145], [8.504, 2.47, 16.996], [8.836, 1.628, 21.033], [2.955, 3.439, 17.18], [10.265, 0.944, 14.845], [2.822, 0.111, 14.828], [7.525, 0.724, 16.269], [6.803, 4.269, 18.801], [6.96, 6.847, 19.144], [6.637, 6.99, 14.74], [1.203, 6.175, 14.365], [3.575, 10.028, 19.124], [4.984, 6.497, 15.436], [7.219, 10.178, 14.755]]}, "structure_after_r2SCAN": {"cell_angstrom": [10.5, 10.5, 30.0], "elements": "O O O O O O Si O O O O O Si Si O O Si O O Si O O Si Si O O O Si O Si Si O O O O O Si O O O Si O O Si Si Si O Si Si Si Si Si O O Si Si O O O O O Si O O Si O O O O O O O Hf O Hf Hf O Hf Hf Hf O Hf O O O O O O O Hf Hf O Hf Hf O O O O Hf O O O Hf O O O O Hf O O O O O Hf O O O Hf Hf Hf O Hf O O O Hf Hf O O O O O O O O O O Hf Hf O O O Hf O Nb O Nb O Nb O O O O O Nb O Nb O O O O Nb O O Nb O O O O O Nb O", "tags": "1101110100001111010000111111010101100110101000101111100111111001100000012111212122221221212121112122112121121112211121111222212211221222212111221111111111111111111111111111", "positions_angstrom": [[6.199, 8.099, 10.593], [5.775, 4.46, 15.036], [5.738, 10.232, 6.391], [9.198, 6.395, 14.472], [7.626, 4.7, 13.292], [6.091, 0.503, 10.21], [6.43, 6.566, 7.62], [0.378, 7.745, 12.295], [1.25, 0.537, 7.504], [0.655, 1.933, 5.384], [3.642, 8.702, 6.829], [6.142, 5.999, 9.141], [1.962, 4.64, 14.137], [5.209, 6.926, 10.073], [10.017, 1.353, 9.169], [2.618, 8.328, 13.425], [0.728, 7.141, 8.02], [2.543, 4.723, 12.599], [9.621, 7.134, 5.474], [8.644, 1.46, 8.359], [10.139, 5.967, 7.778], [3.02, 0.403, 5.711], [9.291, 5.89, 15.999], [6.487, 2.126, 10.222], [3.54, 0.175, 10.845], [4.873, 3.8, 12.642], [9.038, 8.579, 10.565], [7.839, 6.261, 13.621], [0.461, 9.756, 5.279], [1.16, 7.657, 13.73], [0.999, 1.764, 8.541], [4.546, 6.002, 11.196], [2.16, 6.698, 7.368], [0.781, 7.402, 9.636], [1.892, 1.738, 9.868], [4.944, 6.432, 6.905], [1.363, 0.512, 5.888], [7.604, 2.455, 9.112], [4.303, 6.156, 13.734], [7.773, 0.113, 8.132], [4.543, 0.842, 9.749], [8.379, 9.39, 5.962], [5.927, 1.299, 13.29], [7.14, 9.61, 7.019], [4.124, 10.233, 6.769], [3.674, 7.267, 7.54], [4.161, 8.136, 15.568], [10.28, 2.947, 6.369], [0.162, 8.371, 10.797], [6.366, 10.255, 13.399], [1.954, 0.52, 10.998], [4.066, 5.188, 12.463], [7.854, 7.081, 12.269], [0.056, 8.493, 7.425], [9.87, 8.713, 5.972], [3.633, 9.179, 14.364], [7.08, 2.772, 11.577], [0.978, 9.778, 10.665], [1.138, 3.248, 14.088], [7.348, 9.705, 12.25], [4.901, 2.476, 9.827], [9.252, 5.818, 6.422], [8.962, 2.128, 6.907], [0.549, 8.493, 14.972], [7.616, 8.395, 11.356], [9.746, 4.379, 5.778], [3.961, 7.389, 9.135], [6.796, 8.162, 7.683], [7.65, 5.815, 6.827], [4.055, 0.388, 8.262], [0.745, 3.134, 7.684], [1.59, 1.02, 12.487], [5.362, 6.639, 23.163], [7.924, 5.207, 16.538], [5.623, 0.297, 19.242], [8.74, 5.599, 19.387], [5.362, 2.755, 24.637], [7.147, 8.234, 20.611], [3.612, 4.051, 24.267], [0.433, 8.579, 16.954], [1.862, 2.756, 24.639], [7.114, 9.302, 24.264], [10.612, 0.272, 22.878], [7.112, 2.801, 22.682], [8.93, 9.383, 20.893], [5.365, 8.007, 24.634], [5.362, 10.448, 24.689], [1.706, 7.295, 17.587], [3.61, 2.8, 22.682], [2.026, 5.953, 19.062], [3.612, 9.302, 24.264], [8.716, 4.206, 20.855], [7.11, 4.051, 24.266], [10.591, 2.966, 20.563], [5.46, 9.446, 20.815], [7.116, 2.485, 15.208], [3.612, 0.273, 22.875], [1.722, 10.212, 17.36], [8.86, 6.638, 23.164], [10.616, 8.052, 22.678], [10.539, 9.389, 18.974], [7.271, 1.584, 19.217], [10.613, 9.299, 24.266], [0.227, 1.595, 18.895], [3.614, 5.524, 22.877], [8.8, 6.882, 21.056], [5.224, 1.663, 20.811], [1.862, 6.637, 23.162], [10.552, 6.48, 19.412], [1.568, 4.345, 17.766], [1.838, 1.678, 21.005], [8.863, 8.006, 24.635], [8.862, 10.448, 24.694], [7.021, 3.042, 20.547], [6.168, 0.492, 17.132], [3.806, 7.038, 19.133], [10.613, 2.799, 22.684], [8.914, 0.221, 19.379], [10.626, 8.136, 20.612], [3.457, 3.074, 20.514], [7.221, 9.567, 19.072], [5.364, 1.388, 23.164], [3.614, 8.051, 22.68], [1.862, 5.197, 24.69], [5.362, 5.197, 24.691], [5.38, 5.694, 19.315], [1.862, 1.388, 23.166], [8.864, 2.757, 24.639], [9.534, 7.078, 17.031], [5.299, 4.201, 20.748], [8.859, 5.197, 24.693], [7.111, 5.524, 22.877], [1.965, 6.984, 20.981], [7.116, 8.052, 22.679], [1.862, 8.006, 24.633], [7.115, 0.276, 22.876], [1.863, 10.447, 24.692], [3.684, 8.415, 20.594], [10.611, 4.051, 24.268], [1.85, 9.466, 20.601], [5.407, 6.917, 21.05], [5.358, 5.712, 17.127], [8.864, 1.389, 23.167], [10.61, 5.524, 22.879], [6.628, 3.823, 16.622], [10.252, 4.559, 16.04], [1.892, 0.248, 19.066], [5.004, 9.409, 13.525], [6.455, 3.16, 13.352], [9.894, 3.955, 18.763], [3.01, 4.367, 15.43], [1.732, 4.22, 20.51], [3.035, 1.98, 18.744], [1.63, 2.229, 16.439], [10.435, 3.072, 17.185], [3.689, 4.47, 18.836], [1.407, 1.35, 14.367], [8.993, 10.323, 17.203], [4.972, 2.977, 17.131], [8.651, 2.466, 16.981], [9.02, 1.602, 21.003], [3.087, 3.372, 17.16], [10.303, 0.883, 14.839], [2.894, 0.072, 14.791], [7.701, 0.702, 16.21], [6.967, 4.248, 18.766], [7.122, 6.814, 19.126], [6.726, 6.954, 14.647], [1.318, 6.116, 14.291], [3.734, 9.991, 19.103], [5.1, 6.472, 15.396], [7.323, 10.138, 14.726]]}, "run_times": ["melt and quench of 2 cells with the learned potential PET-MAD, 64 runs (172 atoms): 2,460 to 5,323 s each on 4 vCPUs (AMD EPYC, Intel Xeon).", "r²SCAN relaxation, 128 runs (172 atoms): 103 to 619 s each on 16 vCPUs (AMD EPYC, Intel Xeon).", "HSE06 single point, 4 runs (172 atoms): 422 to 573 s each on 16 vCPUs (AMD EPYC)."]}